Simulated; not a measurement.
{"formula": "Ba3CuSn3", "space_group": "C2/m", "property": "relaxed structure and formation energy", "method": {"name": "r²SCAN", "program": "dft", "known_error": "On alloys and other crystals with few anions or none in our tests, it missed measured formation enthalpies by 0.05 eV per atom and volumes by 1.5% on average. Its competing phases and elements may have used any of our builds. Put on one zero, their energies agreed within 0.13 meV per atom in nine of ten, but about one magnetic run in fifty ended in another state."}, "notes": ["The values with spin–orbit coupling rest on a further run, with no atom moved. All the others leave it out.", "The hull is built from a list of measured and predicted phases of these elements, in the same method. Most of those were relaxed by a learned potential and then loosely by DFT, which in a few left the potential's cell as it was.", "In our tests the cohesive energies of 22 transition metals missed by 0.4 eV per atom on average, and a compound carries its elements' errors in proportion.", "The states at the Fermi level are averaged over about 0.1 eV.", "A label such as Ba1 counts that element's sites, in the structure's order.", "The formation energy is relative to bcc Ba, fcc Cu and grey Sn.", "Our list of phases has no other structure of this formula, so none was compared.", "r²SCAN puts grey tin, the reference for Sn, about 0.1 eV per atom too far below white tin, the metal (against the real difference in Mehl et al., arXiv:2010.07168). So a metal's formation energy can be about 0.1 eV too high for each Sn atom, as our fit to measured intermetallics also finds, with a wide scatter. That changes its energy above the hull only where elemental Sn is a competing phase."], "caution": "Some of these results are doubtful; see the notes after them.", "values": {"formation_energy_eV_per_atom": -0.634, "energy_above_hull_meV_per_atom": 91, "cohesive_energy_eV_per_atom": 3.46, "band_gap_eV": 0.0, "states_at_fermi_level_per_eV_per_atom": 0.46, "unenhanced_sommerfeld_coefficient_mJ_per_K2_per_mol_of_atoms": 1.09, "density_g_per_cm3": 5.55, "volume_Å3_per_atom": 35.56, "magnetic_order": "none", "formation_energy_with_spin_orbit_eV_per_atom": -0.637, "band_gap_with_spin_orbit_eV": 0.0, "states_at_fermi_level_with_spin_orbit_per_eV_per_atom": 0.47, "dimensions_of_bonding": 3, "is_polar": false, "nearest_neighbours_Å": {"Cu–Sn": 2.74, "Sn–Sn": 2.87, "Ba–Sn": 3.4}, "neighbours": {"Ba1": "6 Sn (1 at 3.40, 4 at 3.57 and 1 at 3.79 Å), 2 Cu at 3.49 Å and 3 Ba (1 at 4.30 and 2 at 4.35 Å)", "Ba2": "7 Sn (2 at 3.60, 4 at 3.62 and 1 at 3.72 Å) and 6 Ba (1 at 4.30, 3 at 4.35 and 2 at 4.56 Å)", "Ba3": "7 Sn at 3.53 to 3.87 Å and 4 Cu (1 at 3.62, 1 at 3.65 and 2 at 3.74 Å)", "Cu": "3 Sn (1 at 2.74 and 2 at 2.79 Å) and 6 Ba at 3.49 to 3.74 Å", "Sn1": "2 Cu at 2.79 Å, 1 Sn at 2.87 Å and 6 Ba at 3.40 to 3.87 Å", "Sn2": "1 Cu at 2.74 Å, 1 Sn at 2.99 Å (Cu–Sn–Sn 110°) and 7 Ba at 3.57 to 3.79 Å", "Sn3": "2 Sn at 2.98 and 2.99 Å (111° apart) and 7 Ba at 3.57 to 3.72 Å"}, "lowest_mixture_of_other_formulas": [{"formula": "BaSn", "space_group": "Cmcm", "share_of_atoms": 0.857, "formation_energy_eV_per_atom": -0.846, "structure_is_from": "the Materials Project"}, {"formula": "Cu", "share_of_atoms": 0.143}], "energy_above_that_mixture_meV_per_atom": 91}, "structure": {"cell": {"a": 12.744, "b": 4.938, "c": 16.751, "beta": 109.19}, "sites": [["Ba", "4i", 0.0493, 0, 0.2738], ["Ba", "4i", 0.1727, 0, 0.5809], ["Ba", "4i", 0.3126, 0, 0.8982], ["Cu", "4i", 0.4165, 0, 0.1286], ["Sn", "4i", 0.0593, 0, 0.9406], ["Sn", "4i", 0.3431, 0, 0.2653], ["Sn", "4i", 0.4624, 0, 0.5753]], "relaxed_in": "r²SCAN", "before_relaxation": {"source": "a guess, made by putting other elements into a known structure and scaling its cell", "space_group": "C2/m", "cell": {"a": 12.299, "b": 5.096, "c": 16.617, "beta": 111.1}, "sites": [["Ba", "4i", 0.0261, 0, 0.2704], ["Ba", "4i", 0.1762, 0, 0.5794], ["Ba", "4i", 0.3262, 0, 0.8877], ["Cu", "4i", 0.3772, 0, 0.1135], ["Sn", "4i", 0.0813, 0, 0.9558], ["Sn", "4i", 0.3206, 0, 0.2691], ["Sn", "4i", 0.4654, 0, 0.5755]]}}, "notes_on_the_results": {"notes": ["DFT reaches this structure both by itself and after a learned potential has taken the relaxation's first steps. No distortion of lower symmetry was looked for, except any that an order of spins or orbitals brings, so the crystal may be unstable against one.", "The crystal's relaxation moved far from the starting structure.", "No moments survive from a start with parallel spins. The first, coarse run had moments, which died in the relaxation."]}, "run_times": {"relaxation_and_ground_state": ["The learned potential PET-MAD, first guess at the structure, which DFT may not use (14 atoms): 16 s on 4 vCPUs (AMD EPYC).", "r²SCAN single point, 2 runs (14 atoms, 25 k-points, spin-polarised): 56 to 72 s each on 4 vCPUs (Intel Xeon).", "r²SCAN single point, 2 runs (14 atoms, 80 k-points, light settings): 13 s and 23 s (spin-polarised) on 16 vCPUs.", "r²SCAN relaxation, 4 runs (14 atoms): from 21 s (36 k-points, 7 steps) to 2.8 min (108 k-points, spin-polarised, 7 steps) on 16 vCPUs (Intel Xeon), summing to 6.2 min.", "r²SCAN single point with band energies (14 atoms, 108 k-points, bands at 144 k-points): 47 s on 16 vCPUs (Intel Xeon).", "r²SCAN single point with density of states (14 atoms, 54 k-points, 432-point k-mesh for the density of states): 36 s on 16 vCPUs (Intel Xeon).", "r²SCAN+SOC single point with density of states (14 atoms, 54 k-points, 432-point k-mesh for the density of states): 84 s on 16 vCPUs (Intel Xeon).", "Together these used 2.7 vCPU-hours."]}}